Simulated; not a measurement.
{"formula": "La2AcO4Br", "space_group": "P4/mmm", "property": "effective masses", "method": {"name": "r²SCAN without spin–orbit coupling or phonons, as the bare bands' conductivity masses, averaged over each edge's carriers at 300 K", "program": "The DFT code and BoltzTraP2 26.3.1", "known_error": "In our tests against HSE06 with spin–orbit coupling, r²SCAN's mean masses were 8% off for the electrons of 12 semiconductors and 13% off for the holes of nine, which were mostly too light."}, "notes": ["A carrier's mass is the harmonic mean over directions.", "The distance to the next band is the least at one k-point, among the states within 0.1 eV of the edge.", "Spin–orbit coupling on its heavy atoms can change the masses markedly.", "Values are capped at 50 mₑ. A heavier mass is only rough, and the interpolation's noise can make it far too light.", "Coordinates of k are in the reciprocal axes of the conventional cell.", "The remaining notes are on the crystal's structure and ground state.", "The gap in r²SCAN is typically 20 to 30% too narrow, by our tests."], "values": {"electron_mass_mₑ": 0.56, "electron_masses_by_direction_mₑ": {"in the ab plane": 0.41, "along c": 2.3}, "electron_density_of_states_mass_mₑ": 0.67, "effective_density_of_conduction_states_at_300_K_per_cm3": 1.4e+19, "conduction_bottom_at": "Γ", "distance_to_the_next_conduction_band_eV": 1.38, "hole_mass_mₑ": 1.9, "hole_masses_by_direction_mₑ": {"in the ab plane": 1.3, "along c": "over 50"}, "hole_density_of_states_mass_mₑ": 8.2, "effective_density_of_valence_states_at_300_K_per_cm3": 5.9e+20, "valence_top_at": "near k = (0.31, 0.31, 0.48)", "distance_to_the_next_valence_band_eV": 0.09}, "structure": {"cell": {"a": 4.156, "c": 9.654}, "sites": [["La", "2g", 0, 0, 0.2669], ["Ac", "1c", 0.5, 0.5, 0], ["O", "4i", 0, 0.5, 0.1621], ["Br", "1d", 0.5, 0.5, 0.5]], "relaxed_in": "r²SCAN", "starting_structure": "a calculated one from the Alexandria database"}, "ground_state": {"method": "r²SCAN", "program": "dft", "energy_above_hull_meV_per_atom": 44, "magnetic_order": "none"}, "notes_on_the_results": {"notes": ["Holes, whose edge lies at a point near k = (0.31, 0.31, 0.48): 1.29 mₑ in the ab plane and 2700 along c, with a harmonic mean of 1.94. Their density-of-states mass, with all bands and valleys, is 8.18 mₑ. At the edge's own wavevector, the next band lies 0.37 eV lower. Among the states within 0.1 eV of the edge, that vertical distance falls to about 0.09 eV."]}, "run_times": {"this_property": ["r²SCAN single point with band energies, 3 runs (8 atoms, 64 k-points): from 5 s (bands at 1 k-point) to 11 s (bands at 39 k-points) on 4 vCPUs (Intel Xeon), summing to 22 s.", "r²SCAN single point with band energies, 4 runs (8 atoms, 64 k-points): from 12 s (bands at 217 k-points) to 19 s (bands at 320 k-points) on 16 vCPUs (Intel Xeon), summing to 60 s.", "BoltzTraP2, band interpolation and Boltzmann transport (8 atoms, 5 bands, 510 irreducible k-points): 16 s on 4 vCPUs (AMD EPYC).", "Together these used 19 vCPU-minutes."]}}